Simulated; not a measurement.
{"formula": "K2Zr6O13", "space_group": "C2/m", "property": "spin–orbit splittings at the band edges", "method": {"name": "r²SCAN with spin–orbit coupling", "program": "dft", "known_error": "In our tests on 11 semiconductors with no atom heavier than tellurium, r²SCAN's split-off energies were typically 5% under the measured ones (in Carrier and Wei, arXiv:cond-mat/0403409), while its gaps are usually too narrow, and its spin splittings have had only one test against measurement (Sakano et al., arXiv:1205.3005)."}, "notes": ["The bands, and so the gap, were made self-consistent with spin–orbit coupling, with no atom moved.", "The crystal has an inversion, which with time reversal keeps every level twofold, so no band's spins are split.", "Coordinates of k are in the reciprocal axes of the conventional cell.", "The remaining notes are on the crystal's structure and ground state.", "The gap in r²SCAN is typically 20 to 30% too narrow, by our tests."], "structure": {"cell": {"a": 16.778, "b": 3.995, "c": 9.901, "beta": 98.94}, "sites": [["K", "4i", 0.4577, 0, 0.251], ["Zr", "4i", 0.1137, 0, 0.0929], ["Zr", "4i", 0.1682, 0, 0.434], ["Zr", "4i", 0.2291, 0, 0.7729], ["O", "2a", 0, 0, 0], ["O", "4i", 0.0752, 0, 0.2884], ["O", "4i", 0.1333, 0, 0.6162], ["O", "4i", 0.1603, 0, 0.9121], ["O", "4i", 0.2368, 0, 0.2453], ["O", "4i", 0.2931, 0, 0.5729], ["O", "4i", 0.3525, 0, 0.8823]], "relaxed_in": "r²SCAN", "starting_structure": "a guess, made by putting other elements into another crystal's structure, and relaxing or resizing it with learned potentials"}, "values": {"r²SCAN_gap_without_the_coupling_eV": 5.01, "r²SCAN_gap_with_the_coupling_eV": 5.01, "valence_top_at": "near k = (1, 0.22, −0.5)", "conduction_bottom_at": "zone-boundary point k = (0.5, 0.5, −0.5)", "valence_spin_splitting_meV": 0, "valence_spin_splitting_coefficient_α_eV_Å": 0, "conduction_spin_splitting_meV": 0, "conduction_spin_splitting_coefficient_α_eV_Å": 0}, "ground_state": {"method": "r²SCAN", "program": "dft", "energy_above_hull_meV_per_atom": 35, "magnetic_order": "none"}, "notes_on_the_results": {"notes": ["Without the coupling, neither edge is a threefold level that lies clear of the other bands, so no split-off energy is given."]}, "run_times": {"this_property": ["r²SCAN+SOC single point with band energies (21 atoms, 36 k-points, with a search for the band edges over many further k-points): 20 s on 16 vCPUs (AMD EPYC)."]}}